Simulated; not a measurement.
{"conductor": "OsSi (CsCl type)", "space_group": "Pm-3m (221)", "shape": "a free-standing (100) film with both faces ending in Si", "atoms_in_the_bare_cut's_repeat": "Os10Si11", "nominal_thickness_nm_at_r²SCAN's_lattice": 3.09, "series": ["The (100) films of OsSi (CsCl type) with both faces ending in Si", "Conductors' bare films of about 3 nm in thickness"], "about": "The ballistic conductance counts the channels that are open along the current, with the atoms at rest. It's the most that this perfect periodic structure could pass, with ideal contacts, and isn't a resistivity: a real line conducts far less once it's longer than a mean free path, and roughness can scatter its surface's states most.", "method": "Plane-wave PAW DFT in VASP, in r²SCAN, PBEsol, RPBE and PBEsol+SOC, at 450 eV, with the datasets Si and Os, about 15 Å of vacuum and no dipole correction. The structure is r²SCAN's, and in PBEsol and RPBE it's scaled evenly to that method's own bulk volume, without being relaxed again. PBEsol+SOC adds spin–orbit coupling to PBEsol's converged potential from a run with no spin, without further self-consistency. The self-consistent run, which gives the work function, has a Gaussian smearing of 0.06 eV, and k-points that span 60 Å or more. In its fixed potential we took the bands and their slopes at 442 k-points in r²SCAN, on a mesh that is 2 times as fine near the Fermi level. Our own script then continued each level linearly across its cell of that mesh, found the chemical potential at 300 K, and averaged the number of open channels over the electrons' energies. The bulk's values are calculated likewise, along the same direction. The nominal thickness is that of a layer that holds the conductor's atoms at the bulk's mean volume for an atom. The excess energy is at 0 K, over as much of the bulk crystal as its atoms make, with the rest as diamond Si. That is a lower bound, as the conductor may form a richer compound before it can stand beside that element. 1 fΩ m² is 10⁻¹⁵ Ω m², and one quantum is 77.5 µS.", "structure_found_by": "It's a flat cut through the crystal. It keeps r²SCAN's bulk lattice along its plane, in the shortest repeat. PBEsol relaxed all its atoms, both as cut and from a shaken start with no symmetry. The shaken one ended no lower, to within 7 meV, so r²SCAN then relaxed the other. Longer repeats and other packings weren't searched, so it needn't be the lowest form, and a real film might reconstruct or break up. r²SCAN's relaxation has 0.1 eV of smearing, and k-points that span 40 Å or more. With those it also tried a start with parallel moments and one with mixed signs. Moments lowered it, but were all under 0.1 μB once it had relaxed again. r²SCAN's final run at that structure had no spin and a conductance along [010] of 0.533 per fΩ m². Another start ended 13 meV lower, with a largest moment of 0.12 μB and a conductance along [010] of 0.461 per fΩ m². We then relaxed it once more, from that other start, with the final run's settings, and with each stage taking the last one's density. It then lay 18 meV below the first of those two states. The results are all at this last structure, where the other methods start from its moments, and take a start from larger ones only if it ends over 3 meV lower. Another magnetic order may be lower still.", "tests": "Our sums gave free electrons' exact conductance within 1% in one, two and three dimensions, but they can miscount at a node or a small gap, usually upwards, unless the mesh there is very fine. Several metals' bulk conductances are within about 1% of those that a second code, our DFT code, gave by another method, and CoSi's and CuAl2's within 3%. A finer mesh moved most tested bulks' by at most about 1%. In seven films, of Cu, Ru, Mo, NiAl, MoP, CoSi and NbAs, a cutoff of 600 eV, 5 Å more vacuum, denser k-points or a finer mesh for the bands moved r²SCAN's conductance by at most 1.1%, its excess energy by 0.4% and its work function by 0.03 eV (0.7%). ", "lab_check": "The conductance hasn't been checked against measurements. The work functions missed our check, on 24 clean faces of ten elements, in films of 1.5 nm or more, against Derry, Kern and Worth's recommended values (as arXiv:1902.07811 quotes them). On average r²SCAN's were 0.28 eV (5.9%) off, PBEsol's 0.20 eV (4.2%) and RPBE's 0.41 eV (8.7%), mostly too low, where our mark was 5%. Their changes between faces were 38 to 43% off, against a mark of 35%, though about 89% had the right sign.", "doubts": ["Some of these results are doubtful; see the notes after them."], "results": {"r²SCAN": {"ballistic_conductance_along": {"[010]": {"in_quanta_of_2e2_over_h_per_nm_of_width": 17.4, "per_area_of_the_cross_section_per_fOhm_m2": 0.436, "the_bulk's_per_fOhm_m2": 0.434, "over_the_bulk's": 1.01, "quanta_with_the_chemical_potential_shifted_by_eV": {"-0.2": 18.3, "-0.1": 18.3, "+0.1": 16.6, "+0.2": 16.5}, "percent_in_the_up_spin": 50, "conductivity_over_the_bulk's_if_all_states_had_one_lifetime": 0.654}, "[011]": {"in_quanta_of_2e2_over_h_per_nm_of_width": 17.0, "per_area_of_the_cross_section_per_fOhm_m2": 0.428, "the_bulk's_per_fOhm_m2": 0.457, "over_the_bulk's": 0.935, "quanta_with_the_chemical_potential_shifted_by_eV": {"-0.2": 18.5, "-0.1": 18.2, "+0.1": 16.4, "+0.2": 16.3}, "percent_in_the_up_spin": 50, "conductivity_over_the_bulk's_if_all_states_had_one_lifetime": 0.654}}, "density_of_states_at_the_chemical_potential_per_eV_and_atom_of_the_conductor": 0.22, "the_bulk's_density_of_states": 0.127, "work_function_eV": 5.25, "excess_energy_eV_per_atom": 0.119, "excess_energy_per_nominal_surface_J_m2": 2.31, "moments_in_the_atoms'_spheres_muB": {"least": -0.14, "most": 0.14, "sum": 0.0}}, "PBEsol": {"lengths_scaled_by": 0.9995, "ballistic_conductance_along": {"[010]": {"in_quanta_of_2e2_over_h_per_nm_of_width": 21.2, "per_area_of_the_cross_section_per_fOhm_m2": 0.533, "the_bulk's_per_fOhm_m2": 0.445, "over_the_bulk's": 1.2, "quanta_with_the_chemical_potential_shifted_by_eV": {"-0.2": 22.3, "-0.1": 22.3, "+0.1": 19.3, "+0.2": 18.5}, "conductivity_over_the_bulk's_if_all_states_had_one_lifetime": 0.721}, "[011]": {"in_quanta_of_2e2_over_h_per_nm_of_width": 19.8, "per_area_of_the_cross_section_per_fOhm_m2": 0.497, "the_bulk's_per_fOhm_m2": 0.47, "over_the_bulk's": 1.06, "quanta_with_the_chemical_potential_shifted_by_eV": {"-0.2": 22.3, "-0.1": 21.4, "+0.1": 18.5, "+0.2": 18.3}, "conductivity_over_the_bulk's_if_all_states_had_one_lifetime": 0.721}}, "density_of_states_at_the_chemical_potential_per_eV_and_atom_of_the_conductor": 0.314, "the_bulk's_density_of_states": 0.135, "work_function_eV": 5.27, "excess_energy_eV_per_atom": 0.113, "excess_energy_per_nominal_surface_J_m2": 2.2, "moments_in_the_atoms'_spheres_muB": "none"}, "RPBE": {"lengths_scaled_by": 1.0104, "ballistic_conductance_along": {"[010]": {"in_quanta_of_2e2_over_h_per_nm_of_width": 20.8, "per_area_of_the_cross_section_per_fOhm_m2": 0.516, "the_bulk's_per_fOhm_m2": 0.456, "over_the_bulk's": 1.13, "quanta_with_the_chemical_potential_shifted_by_eV": {"-0.2": 21.6, "-0.1": 21.7, "+0.1": 19.6, "+0.2": 18.4}, "conductivity_over_the_bulk's_if_all_states_had_one_lifetime": 0.7}, "[011]": {"in_quanta_of_2e2_over_h_per_nm_of_width": 19.5, "per_area_of_the_cross_section_per_fOhm_m2": 0.484, "the_bulk's_per_fOhm_m2": 0.481, "over_the_bulk's": 1.01, "quanta_with_the_chemical_potential_shifted_by_eV": {"-0.2": 21.5, "-0.1": 20.8, "+0.1": 18.9, "+0.2": 18.3}, "conductivity_over_the_bulk's_if_all_states_had_one_lifetime": 0.7}}, "density_of_states_at_the_chemical_potential_per_eV_and_atom_of_the_conductor": 0.307, "the_bulk's_density_of_states": 0.145, "work_function_eV": 5.11, "excess_energy_eV_per_atom": 0.1, "excess_energy_per_nominal_surface_J_m2": 1.91, "moments_in_the_atoms'_spheres_muB": "none"}, "PBEsol+SOC": {"lengths_scaled_by": 0.9995, "ballistic_conductance_along": {"[010]": {"in_quanta_of_2e2_over_h_per_nm_of_width": 19.1, "per_area_of_the_cross_section_per_fOhm_m2": 0.479, "the_bulk's_per_fOhm_m2": 0.355, "over_the_bulk's": 1.35, "quanta_with_the_chemical_potential_shifted_by_eV": {"-0.2": 20.1, "-0.1": 19.0, "+0.1": 16.9, "+0.2": 15.8}, "conductivity_over_the_bulk's_if_all_states_had_one_lifetime": 0.807}, "[011]": {"in_quanta_of_2e2_over_h_per_nm_of_width": 17.1, "per_area_of_the_cross_section_per_fOhm_m2": 0.43, "the_bulk's_per_fOhm_m2": 0.342, "over_the_bulk's": 1.26, "quanta_with_the_chemical_potential_shifted_by_eV": {"-0.2": 19.0, "-0.1": 17.4, "+0.1": 15.2, "+0.2": 14.3}, "conductivity_over_the_bulk's_if_all_states_had_one_lifetime": 0.807}}, "density_of_states_at_the_chemical_potential_per_eV_and_atom_of_the_conductor": 0.31, "the_bulk's_density_of_states": 0.122}}, "agreement_on_the_conductance_per_area": {"[010]": {"range_across_methods_as_percent_of_their_mean": 20, "it_is": "within 3% of the bulk's in at least one method"}, "[011]": {"range_across_methods_as_percent_of_their_mean": 15, "it_is": "above the bulk's in some methods, and below it in others"}}, "inside_the_film": {"about": "In r²SCAN. The shares of the conductance along [010] weigh each state by its projections on the atoms' spheres, which favour d orbitals.", "layers": 21, "spacings_of_the_top_layers_in_the_bulk_and_here_A": [[1.47, 1.483], [1.47, 1.439], [1.47, 1.502]], "percent_of_the_conductance_by_layer_from_the_top": [["Si", 7.4], ["Os", 11.2], ["Si", 2.0], ["Os", 7.4], ["Si", 2.1], ["Os", 5.7], ["Si", 1.5], ["Os", 5.2], ["Si", 1.5], ["Os", 5.2], ["Si", 1.5], ["Os", 5.2], ["Si", 1.5], ["Os", 5.2], ["Si", 1.5], ["Os", 5.7], ["Si", 2.1], ["Os", 7.4], ["Si", 2.0], ["Os", 11.2], ["Si", 7.4]], "surface_states": {"about": "States with over three quarters of their weight within 5 Å of the outermost atoms. We haven't tested which of them are topological.", "percent_of_the_conductance": 30, "percent_of_the_atoms_that_lie_there": 38}}, "structure_in_r²SCAN": {"repeat_A": [[2.9396, 0.0, 0.0], [0.0, 2.9396, 0.0]], "currents'_directions": {"[010]": [1.0, 0.0, 0.0], "[011]": [0.707, 0.707, 0.0]}, "atoms_A": [["Si", 1.47, 1.47, 7.498], ["Os", 2.94, 2.94, 8.982], ["Si", 1.47, 1.47, 10.42], ["Os", 2.94, 2.94, 11.922], ["Si", 1.47, 1.47, 13.376], ["Os", 2.94, 2.94, 14.857], ["Si", 1.47, 1.47, 16.319], ["Os", 2.94, 2.94, 17.793], ["Si", 1.47, 1.47, 19.259], ["Os", 2.94, 2.94, 20.731], ["Si", 1.47, 1.47, 22.2], ["Os", 2.94, 2.94, 23.669], ["Si", 1.47, 1.47, 25.141], ["Os", 2.94, 2.94, 26.607], ["Si", 1.47, 1.47, 28.081], ["Os", 2.94, 2.94, 29.543], ["Si", 1.47, 1.47, 31.024], ["Os", 2.94, 2.94, 32.478], ["Si", 1.47, 1.47, 33.98], ["Os", 2.94, 2.94, 35.418], ["Si", 1.47, 1.47, 36.902]], "their_moments_muB": [0.12, 0.14, 0.0, 0.01, 0.0, 0.0, 0.0, 0.0, 0.0, 0.0, 0.0, 0.0, 0.0, 0.0, 0.0, 0.0, 0.0, -0.01, 0.0, -0.14, -0.12]}, "notes_on_the_results": {"doubts": ["It has moments in r²SCAN, unlike the bulk in these runs. r²SCAN tends to overestimate a metal's moments, so they may be too large or spurious.", "The methods differ by over half on the largest moment, which is part of their spread.", "In r²SCAN two starts ended in different states of the spins, and this is the lowest that we found.", "PBEsol's state has some spin, which PBEsol+SOC leaves out, so their difference needn't have the size, or even the sign, of spin–orbit coupling's own effect."]}, "run_times": ["r²SCAN relaxation of a bulk crystal, in VASP, 4 runs (2 atoms): 11 to 31 s each on 16 vCPUs (AMD EPYC, Intel Xeon).", "r²SCAN bands of a bulk crystal, in VASP (2 atoms): 184 s on 16 vCPUs (Intel Xeon).", "PBEsol relaxation of a bulk crystal, in VASP, 4 runs (2 atoms): 5 to 12 s each on 16 vCPUs (AMD EPYC, Intel Xeon).", "PBEsol bands of a bulk crystal, in VASP (2 atoms): 75 s on 16 vCPUs (AMD EPYC).", "RPBE relaxation of a bulk crystal, in VASP, 4 runs (2 atoms): 6 to 12 s each on 16 vCPUs (AMD EPYC, Intel Xeon).", "RPBE bands of a bulk crystal, in VASP (2 atoms): 102 s on 16 vCPUs (AMD EPYC).", "PBEsol bands with spin–orbit coupling of a bulk crystal, in VASP (2 atoms): 356 s on 16 vCPUs (AMD EPYC).", "PBEsol relaxation of a film, in VASP, 2 runs (21 atoms): 301 to 1,081 s each on 16 vCPUs (AMD EPYC).", "r²SCAN relaxation of a film, in VASP, 2 runs (21 atoms): 694 to 1,304 s each on 16 vCPUs (AMD EPYC, Intel Xeon).", "r²SCAN single point of a film, in VASP, 4 runs (21 atoms): 1,957 to 4,721 s each on 16 vCPUs (AMD EPYC, Intel Xeon).", "r²SCAN bands of a film, in VASP, 2 runs (21 atoms): 3,867 to 16,026 s each on 16 vCPUs (AMD EPYC, Intel Xeon).", "r²SCAN single point of a bulk crystal, in VASP, 2 runs (2 atoms): 27 to 41 s each on 16 vCPUs (AMD EPYC).", "PBEsol bands of a film, in VASP, 2 runs (21 atoms): 3,871 to 4,883 s each on 16 vCPUs (AMD EPYC).", "PBEsol single point of a bulk crystal, in VASP, 2 runs (2 atoms): 9 to 25 s each on 16 vCPUs (Intel Xeon).", "RPBE bands of a film, in VASP, 2 runs (21 atoms): 2,744 to 5,426 s each on 16 vCPUs (AMD EPYC, Intel Xeon).", "RPBE single point of a bulk crystal, in VASP, 2 runs (2 atoms): 9 to 28 s each on 16 vCPUs (AMD EPYC).", "PBEsol bands with spin–orbit coupling of a film, in VASP, 2 runs (21 atoms): 2,753 to 2,957 s each on 16 vCPUs (AMD EPYC).", "r²SCAN relaxation and then bands of a film, in VASP (21 atoms): 16,942 s on 16 vCPUs (AMD EPYC).", "PBEsol single point of a film, in VASP (21 atoms): 753 s on 16 vCPUs (Intel Xeon).", "RPBE single point of a film, in VASP (21 atoms): 998 s on 16 vCPUs (Intel Xeon)."]}